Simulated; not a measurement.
{"reaction": "[MoO₂(C₂H₄NO₂)(OH)(H₂O)] + C₂H₅NO₂ ⇌ [MoO₂(C₂H₄NO₂)(C₂H₅NO₂)(OH)] + H₂O", "what": "Exchange of hydroxide, oxide or water for C₂H₅NO₂, to give Mo(VI) with 2 × glycinate, at a net charge of 0", "ligand": {"name": "glycinate", "as_a_neutral_molecule": "C₂H₅NO₂", "SMILES_without_its_movable_protons,_and_with_its_donors_numbered": "[NH2:1]CC([O-:2])=[O:3]"}, "about": "An equilibrium in water at 25 °C and infinite dilution, of the sort that decides what wet etches, cleans and polishes dissolve and keep in solution. A complex here has one central atom, and is given in its lowest form found, with whatever number of bound waters that has. Ions and ligands are crossed to fill series, so many of these species would really precipitate, polymerise or react further, or form too slowly to be seen, and none of that is considered.", "series": ["Exchange of hydroxide, oxide or water for C₂H₅NO₂, to give M(VI) with 2 × glycinate, at a net charge of 0", "Exchange of hydroxide, oxide or water for L, with a charge of 0, to give Mo(VI) with 2 × L, at a net charge of 0", "Exchange of hydroxide, oxide or water for C₂H₅NO₂, to give Mo(VI) with n × glycinate, at a net charge of 0", "Exchange of hydroxide, oxide or water for C₂H₅NO₂, to give Mo(VI) with 2 × glycinate, at a net charge of q"], "method": {"solvent": "There are two models of the water, both inside a continuum. The fuller one gives each solute 12 explicit outer waters, beyond any that are bound to its centre. The other has no outer waters. The continuum has no hydrogen bonds, and hydrates small or highly charged ions too weakly, so without outer waters a reaction that neutralises charge is often too favourable by many powers of ten.", "structures": "The learned potential OrbMol-v2, with a cheap continuum and corrections from DFT, searched the number of bound waters, the donors, the protons' places, the shape and the conformation. The lowest forms were then relaxed in B3LYP-D4 by PySCF, in C-PCM water with SMD's radii, with def2-SVP on H to F, def2-TZVP on heavier atoms (less the main groups' f functions), and diffuse functions on N, chalcogens and halogens. They were ranked by their free energy in ωB97M-V, the main method, less 8 kJ/mol for each bound water, which is our estimate of its gain from outer waters. The lowest was given outer waters, as were any close second and any likely form with one or two more bound waters, which may last only among outer ones. The lowest of those was then taken, by that method and the potential's vibrations, or by DFT's own where those were in doubt. It's used in every method. The model with no outer waters uses the form from which that cluster was begun, which needn't be its own lowest. Except under its clusters, a species is described below as it is with no outer waters.", "outer_waters": "The learned potential searched about 250 arrangements of the outer waters on that form, and B3LYP-D4 relaxed the whole of the likeliest cluster in which the solute keeps its protons and ligands. Its vibrations are from one-sided differences of DFT's forces, less the potential's estimate of their anharmonic error. A solute X has the chemical potential of X(H₂O)₁₂, less that of (H₂O)₁₂ at a twelfth of the liquid's concentration. One minimum so stands for the liquid's many arrangements. Bound waters may come off as it relaxes, which leaves more than 12 outer ones, and those further ones are subtracted at water's own chemical potential. The solute's conformation isn't searched again among the waters, so it may keep an inner hydrogen bond that they would really open. A free ligand, or an ion with only water's ligands, usually has the mean of two or three independent searches. Any CCSD(T) value with outer waters is ωB97M-V's, plus what CCSD(T) changes in the reaction without them, in which each proton is for this counted as H₃O⁺ less H₂O. There is none if a species has another form among the waters.", "free_energies": "All methods share the terms for nuclear motion: a rigid rotor with B3LYP-D4's unscaled harmonic vibrations, from differences of its forces, with Grimme's free-rotor entropy for modes under about 100 cm⁻¹. Small imaginary wavenumbers, which waters' nearly free turns often give, count as real. The terms include the spin's multiplicity and the symmetry number, which for a complex and its clusters is that of its donors on the nearest ideal polyhedron, halved if it's chiral and its ligand isn't. A linear complex has the whole molecule's, if that is larger. Other forms, conformers and orbital degeneracy aren't counted. Solutes are at 1 mol/L, and water is the pure liquid.", "stand_ins": "So it searched again, with a closed-shell element standing in for the centre, for the outer waters of [MoO₂(C₂H₄NO₂)(OH)(H₂O)], and for the outer waters of [MoO₂(C₂H₄NO₂)(C₂H₅NO₂)(OH)]. DFT relaxed both results with the real element, and the second was taken if it was clearly lower or a new form.", "energies": "Final energies are single points by PySCF, in the def2-TZVPD basis with density fitting, in SMD's continuum of water at 25 °C, with SMD18's radii for Br and I and at least 2 Å for each metal. Elements past Kr have def2's scalar-relativistic core potentials, and there is no other relativity, no spin–orbit coupling and no counterpoise correction. The second continuum is C-PCM, with 1.2 times the van der Waals radii (1.32 Å for H, and at least 2.4 Å for metals) and no surface tensions. The values in a vacuum are on the same structures. There most ions with two or more negative charges don't bind their last electrons, which only the basis holds in. CCSD(T) is a composite estimate of its basis limit in a vacuum, with ωB97M-V's solvation energy added: Hartree–Fock in quadruple zeta, MP2's correlation extrapolated from triple and quadruple zeta (both by PySCF), and Psi4's DLPNO-CCSD(T) less its local MP2 in triple zeta, with its normal cut-offs, but for a tight one on pairs and looser ones on triples. The bases are jun-cc-pV(n+d)Z for H, B to F and Al to Cl, cc-pwCVnZ for the d block, and aug-cc-pwCVnZ less its highest diffuse shell for the heavier p block, with core potentials from Cu on. The d block's outer cores and the heavier p block's d shells are correlated, and other cores are frozen. On 14 small reactions of ours, the local approximation was 0.014 eV (0.6% of their mean size) from canonical CCSD(T) on average, and at most 0.04 eV (3%), and bound every complex a little too weakly. The local approximation can err more for a metal's oxo ions than for other species. On seven such reactions it was within 0.04 eV of canonical CCSD(T) for four, and off by 1.0, 2.2 and 2.3 powers of ten for the rest, the last being for HMnO₄'s pKa with no outer waters, which it puts at −2.0 against the canonical −4.3 (about 50% off).", "water": "With outer waters, a water molecule's chemical potential is the step from (H₂O)₁₂ to (H₂O)₁₃, by the means of about 16 searches of each. Without them, it's that of one molecule in the continuum, at 55.34 mol/L.", "properties": "Charges, spins and Wiberg's bond orders are of ωB97M-V's orbitals in SMD, in intrinsic atomic orbitals that are built on the free atoms' Hartree–Fock orbitals. The frontier levels are that calculation's too, where the lowest empty one is often a diffuse state, and the dipole is about the centre of mass.", "tests": "Of 464 species that were searched again with twice the starts, 13 came out over 14 kJ/mol lower with outer waters, which is 2.5 powers of ten in a constant, and 13 as much higher. The largest fall was 25 kJ/mol. Of 925 searches of outer waters on ions that had several, 1 ended over 25 kJ/mol above their middle one, or the lower of two. Such a stray is left out, but wouldn't be noticed in a complex with a ligand, which nearly always has only one. In 189 reactions with no outer waters, ωB97M-V/def2-QZVPPD was 2.9 kJ/mol from the main method on average (4.2% of their free energies' mean size). In 189 reactions with no outer waters, ωB97M-V by Psi4 was 0.9 kJ/mol from the main method on average (1.3% of their free energies' mean size).", "runs": "The runs below include those on rival forms, whose warnings needn't apply to the forms that are used."}, "results": [{"model": "with 12 outer waters", "equation": "[MoO₂(C₂H₄NO₂)(OH)(H₂O)] + C₂H₅NO₂ ⇌ [MoO₂(C₂H₄NO₂)(C₂H₅NO₂)(OH)] + H₂O", "known_error": "We found too few measured constants of this sort to check it. As a rough guide, this is the check of our binding constants. Against 553 binding constants that were measured, or follow from measured constants, ωB97M-V's values with 12 outer waters were 2.5 powers of ten off on average (50% of their mean size), with a mean error of +1.8.", "scatter": "Independent searches of one solute's outer waters scatter by about 6 kJ/mol, which here is a standard deviation of about 1.5 in the value.", "log₁₀ K of exchange": {"ωB97M-V": 1.1, "PBE0-D3(BJ)": 1.6, "r²SCAN-D4": 0.7, "CCSD(T)": 1.2}, "agreement": "The 4 methods agree in sign, and span 0.9, or 82% of ωB97M-V's value. They share the structures and the model of the water, whose errors aren't in that spread."}, {"model": "with no outer waters", "equation": "[MoO₂(C₂H₄NO₂)(OH)(H₂O)] + C₂H₅NO₂ ⇌ [MoO₂(C₂H₄NO₂)(C₂H₅NO₂)(OH)] + H₂O", "known_error": "We found too few measured constants of this sort to check it. As a rough guide, this is the check of our binding constants. Against 553 binding constants that were measured, or follow from measured constants, ωB97M-V's values with no outer waters were 9.3 powers of ten off on average (185% of their mean size), with a mean error of +9.3.", "log₁₀ K of exchange": {"ωB97M-V": 3.7, "PBE0-D3(BJ)": 4.1, "r²SCAN-D4": 4.6, "LC-ωPBE-D3(BJ)": 3.9, "CCSD(T)": 3.9}, "agreement": "The 5 methods agree in sign, and span 0.9, or 24% of ωB97M-V's value. They share the structures and the model of the water, whose errors aren't in that spread.", "in_another_continuum": {"ωB97M-V in C-PCM": 5.8}}], "free_energy's_parts_kJ_per_mol": {"ωB97M-V energy in a vacuum": -69.6, "ωB97M-V SMD solvation": 25.5, "B3LYP-D4 nuclear motion, with spin and symmetry": 22.7, "total with no outer waters": -21.4, "ωB97M-V change to the model with outer waters": 15.0, "total with 12 outer waters": -6.4}, "species": [{"species": "[MoO₂(C₂H₄NO₂)(OH)(H₂O)]", "spin": "singlet", "coordination_number": 6, "shape": "distorted octahedral", "opposite_each_other": ["H₂O and O", "O and amine N of C₂H₄NO₂"], "bonds_to_the_centre": [{"donor": "carboxyl O of C₂H₄NO₂", "B3LYP-D4_lengths_Å": [2.042], "ωB97M-V_bond_orders": [0.48]}, {"donor": "amine N of C₂H₄NO₂", "B3LYP-D4_lengths_Å": [2.339], "ωB97M-V_bond_orders": [0.27]}, {"donor": "O", "B3LYP-D4_lengths_Å": [1.697, 1.711], "ωB97M-V_bond_orders": [1.77, 1.7]}, {"donor": "OH", "B3LYP-D4_lengths_Å": [1.901], "ωB97M-V_bond_orders": [0.8]}, {"donor": "H₂O", "B3LYP-D4_lengths_Å": [2.417], "ωB97M-V_bond_orders": [0.16]}], "ωB97M-V_charges_e": {"Mo": 1.86, "C₂H₄NO₂": -0.4, "O, on average": -0.6, "OH": -0.38, "H₂O": 0.11}, "most_positive_proton": {"on": "O", "ωB97M-V_charge_e": 0.43, "B3LYP-D4_bond_length_Å": 0.971}, "ωB97M-V_levels_eV": {"highest filled": -10.466, "lowest empty": -0.062}, "ωB97M-V_dipole_D": 14.7, "ωB97M-V_SMD_solvation_energy_kJ_per_mol": -168.7, "CCSD_T1_diagnostic": 0.0222, "B3LYP-D4_zero_point_energy_kJ_per_mol": 301.8, "symmetry_number": 0.5, "searched": {"relaxations by the learned potential": 704, "constitutions ranked by DFT": 87, "forms that DFT began to relax": 22}, "other_forms": [{"form": "[MoO₃(C₂H₅NO₂)]", "spin": "singlet", "shape": "tetrahedral", "donors": {"carboxyl O of C₂H₅NO₂": 1, "O": 3}, "the_ligands'_movable_protons_are_on": {"amine N": 1}, "free_energy_above_it_with_no_outer_waters_kJ_per_mol": {"ωB97M-V": 3.4, "PBE0-D3(BJ)": -3.0, "r²SCAN-D4": 1.4, "LC-ωPBE-D3(BJ)": 3.5}}, {"form": "[MoO₂(C₂H₄NO₂)(OH)]", "spin": "singlet", "shape": "trigonal bipyramidal", "donors": {"amine N of C₂H₄NO₂": 1, "carboxyl O of C₂H₄NO₂": 1, "O": 2, "OH": 1}, "free_energy_above_it_with_no_outer_waters_kJ_per_mol": {"ωB97M-V": 4.9, "PBE0-D3(BJ)": -1.9, "r²SCAN-D4": 4.0, "LC-ωPBE-D3(BJ)": 1.7}}], "its_clusters_with_outer_waters": [{"hydrogen_bonds_given_to_the_outer_waters": 3, "hydrogen_bonds_taken_from_them": 6, "ωB97M-V_charge_on_them_e": 0.0, "B3LYP-D4_bonds_to_the_centre_Å": {"carboxyl O of C₂H₄NO₂": [2.082], "amine N of C₂H₄NO₂": [2.337], "O": [1.707, 1.718], "OH": [1.872], "H₂O": [2.309]}, "ωB97M-V_chemical_potential_less_that_with_no_outer_waters_kJ_per_mol": 2.2}]}, {"species": "C₂H₅NO₂", "spin": "singlet", "the_ligands'_movable_protons_are_on": {"amine N": 1}, "most_positive_proton": {"on": "N", "ωB97M-V_charge_e": 0.39, "B3LYP-D4_bond_length_Å": 1.029}, "ωB97M-V_most_negative_donor's_charge_e": -0.76, "ωB97M-V_levels_eV": {"highest filled": -9.966, "lowest empty": 1.012}, "ωB97M-V_dipole_D": 15.44, "ωB97M-V_SMD_solvation_energy_kJ_per_mol": -195.6, "CCSD_T1_diagnostic": 0.016, "B3LYP-D4_zero_point_energy_kJ_per_mol": 213.5, "symmetry_number": 1, "searched": {"relaxations by the learned potential": 264, "constitutions ranked by DFT": 4, "forms that DFT began to relax": 11}, "its_clusters_with_outer_waters": [{"hydrogen_bonds_given_to_the_outer_waters": 3, "hydrogen_bonds_taken_from_them": 3, "ωB97M-V_charge_on_them_e": -0.06, "ωB97M-V_chemical_potential_less_that_with_no_outer_waters_kJ_per_mol": -8.4}, {"hydrogen_bonds_given_to_the_outer_waters": 2, "hydrogen_bonds_taken_from_them": 3, "ωB97M-V_charge_on_them_e": -0.11, "ωB97M-V_chemical_potential_less_that_with_no_outer_waters_kJ_per_mol": -5.4}, {"hydrogen_bonds_given_to_the_outer_waters": 3, "hydrogen_bonds_taken_from_them": 5, "ωB97M-V_charge_on_them_e": -0.12, "ωB97M-V_chemical_potential_less_that_with_no_outer_waters_kJ_per_mol": -6.4}]}, {"species": "[MoO₂(C₂H₄NO₂)(C₂H₅NO₂)(OH)]", "spin": "singlet", "coordination_number": 6, "shape": "distorted octahedral", "opposite_each_other": ["O and amine N of C₂H₄NO₂", "O and carboxyl O of C₂H₅NO₂", "OH and carboxyl O of C₂H₄NO₂"], "bonds_to_the_centre": [{"donor": "carboxyl O of C₂H₄NO₂", "B3LYP-D4_lengths_Å": [2.06], "ωB97M-V_bond_orders": [0.46]}, {"donor": "carboxyl O of C₂H₅NO₂", "B3LYP-D4_lengths_Å": [2.296], "ωB97M-V_bond_orders": [0.22]}, {"donor": "amine N of C₂H₄NO₂", "B3LYP-D4_lengths_Å": [2.347], "ωB97M-V_bond_orders": [0.27]}, {"donor": "O", "B3LYP-D4_lengths_Å": [1.707, 1.719], "ωB97M-V_bond_orders": [1.73, 1.65]}, {"donor": "OH", "B3LYP-D4_lengths_Å": [1.887], "ωB97M-V_bond_orders": [0.85]}], "ωB97M-V_charges_e": {"Mo": 1.85, "C₂H₄NO₂": -0.43, "C₂H₅NO₂": 0.28, "OH": -0.42, "O, on average": -0.64}, "the_ligands'_movable_protons_are_on": {"amine N": 1}, "most_positive_proton": {"on": "N", "ωB97M-V_charge_e": 0.396, "B3LYP-D4_bond_length_Å": 1.029}, "ωB97M-V_levels_eV": {"highest filled": -10.296, "lowest empty": 0.06}, "ωB97M-V_dipole_D": 28.54, "ωB97M-V_SMD_solvation_energy_kJ_per_mol": -308.0, "CCSD_T1_diagnostic": 0.0213, "B3LYP-D4_zero_point_energy_kJ_per_mol": 456.8, "symmetry_number": 0.5, "searched": {"relaxations by the learned potential": 1056, "constitutions ranked by DFT": 105, "forms that DFT began to relax": 15}, "other_forms": [{"form": "[MoO₂(C₂H₄NO₂)₂]", "spin": "singlet", "shape": "octahedral", "donors": {"amine N of C₂H₄NO₂": 2, "carboxyl O of C₂H₄NO₂": 2, "O": 2}, "free_energy_above_it_with_no_outer_waters_kJ_per_mol": {"ωB97M-V": 12.3, "PBE0-D3(BJ)": 11.4, "r²SCAN-D4": 23.1, "LC-ωPBE-D3(BJ)": 8.3}}, {"form": "[MoO₂(C₂H₅NO₂)₂(OH)₂]", "spin": "singlet", "shape": "octahedral", "donors": {"carboxyl O of C₂H₅NO₂": 2, "OH": 2, "O": 2}, "the_ligands'_movable_protons_are_on": {"amine N": 2}, "free_energy_above_it_with_no_outer_waters_kJ_per_mol": {"ωB97M-V": 34.0, "PBE0-D3(BJ)": 36.6, "r²SCAN-D4": 27.0, "LC-ωPBE-D3(BJ)": 39.8}}], "B3LYP-D4_harmonic_wavenumbers_cm⁻¹": "23 36 52 66 101 112 132 157 168 183 206 227 248 260 287 298 302 309 366 428 524 543 584 588 606 650 677 721 785 886 889 898 927 937 959 1034 1076 1087 1091 1098 1100 1162 1316 1324 1327 1352 1365 1410 1420 1480 1488 1575 1579 1586 1614 1686 3081 3107 3117 3140 3173 3410 3489 3490 3495 3562", "B3LYP-D4_atoms_Å": "Mo 0.000 0.000 0.000; N 1.888 -0.173 -1.383; C 1.605 -0.909 -2.620; C 0.334 -1.727 -2.465; O -0.391 -1.442 -1.419; O 0.010 -2.582 -3.285; H 2.609 -0.651 -0.837; H 2.249 0.760 -1.587; H 2.429 -1.576 -2.912; H 1.435 -0.204 -3.446; N -0.354 4.287 -3.826; C -0.677 2.862 -3.560; C -0.221 2.437 -2.171; O -0.479 1.232 -1.877; O 0.360 3.266 -1.437; H 0.658 4.466 -3.764; H -0.814 4.914 -3.151; H -0.178 2.244 -4.318; H -1.762 2.727 -3.655; O 0.801 1.610 0.572; O -1.666 0.141 0.402; O 0.679 -1.056 1.156; H 0.695 2.378 -0.061; H -0.662 4.564 -4.769", "its_clusters_with_outer_waters": [{"hydrogen_bonds_given_to_the_outer_waters": 3, "hydrogen_bonds_taken_from_them": 6, "ωB97M-V_charge_on_them_e": -0.09, "B3LYP-D4_bonds_to_the_centre_Å": {"carboxyl O of C₂H₄NO₂": [2.063], "carboxyl O of C₂H₅NO₂": [2.299], "amine N of C₂H₄NO₂": [2.338], "O": [1.701, 1.716], "OH": [1.903]}, "ωB97M-V_chemical_potential_less_that_with_no_outer_waters_kJ_per_mol": 1.4}], "the_first_cluster's_B3LYP-D4_atoms_Å": "Mo 0.000 0.000 0.000; N 1.703 -0.392 -1.553; C 1.201 -0.925 -2.822; C -0.275 -1.249 -2.712; O -0.803 -1.120 -1.535; O -0.928 -1.618 -3.695; H 2.370 -1.038 -1.107; H 2.231 0.469 -1.707; H 1.726 -1.847 -3.117; H 1.332 -0.199 -3.636; N 0.895 3.883 -4.140; C 0.129 2.728 -3.636; C 0.368 2.420 -2.175; O -0.369 1.504 -1.699; O 1.267 3.005 -1.527; H 1.897 3.796 -3.932; H 0.546 4.777 -3.722; H 0.406 1.834 -4.213; H -0.939 2.911 -3.804; O 1.175 1.362 0.623; O -1.558 0.440 0.568; O 0.515 -1.284 0.990; H 1.250 2.140 0.011; H 0.767 3.920 -5.182; O 3.977 -1.641 -0.067; H 4.730 -1.848 -0.640; H 4.088 -0.687 0.167; O 1.493 5.700 -0.766; H 2.438 5.811 -1.026; H 1.347 4.741 -0.894; O -2.832 0.506 -4.559; H -2.303 -0.237 -4.216; H -2.947 1.111 -3.787; O -0.230 6.088 -2.813; H -0.220 6.982 -3.187; H 0.394 6.102 -2.039; O 4.021 2.822 -1.624; H 4.355 2.434 -2.447; H 3.043 2.831 -1.720; O 0.233 -1.184 -6.205; H -0.142 -1.393 -5.319; H 1.187 -1.105 -6.055; O 0.183 3.590 -6.811; H -0.279 2.710 -6.762; H 0.871 3.480 -7.484; O -1.137 1.214 -6.649; H -1.775 1.101 -5.906; H -0.566 0.416 -6.573; O -3.050 2.103 -2.305; H -2.172 1.811 -1.984; H -2.931 3.066 -2.475; O 4.192 5.619 -1.475; H 4.233 4.640 -1.583; H 4.410 5.977 -2.349; O 3.974 1.034 0.601; H 4.118 1.618 -0.176; H 3.004 1.092 0.744; O -2.739 4.850 -2.743; H -1.851 5.277 -2.740; H -3.125 5.096 -3.597"}], "run_times": ["a search by a learned potential (OrbMol-v2, with a cheap continuum), with single points by B3LYP-D4 in C-PCM water in PySCF, 5 runs (3 to 23 atoms): 18 to 581 s each on 8 vCPUs (AMD EPYC, Intel Xeon).", "relaxation of the likeliest forms by B3LYP-D4 in C-PCM water, in PySCF, 5 runs (17 to 24 atoms): 137 to 564 s each on 8 vCPUs (AMD EPYC, Intel Xeon).", "a search by a learned potential (OrbMol-v2, with a cheap continuum), with single points and forces by B3LYP-D4 in C-PCM water in PySCF, 2 runs (23 atoms): 475 to 879 s each on 8 vCPUs (AMD EPYC, Intel Xeon).", "relaxation of the likeliest forms by B3LYP-D4 in C-PCM water, in PySCF, 3 runs (3 to 10 atoms): 17 to 198 s each on 4 vCPUs (AMD EPYC).", "vibrations by B3LYP-D4 in C-PCM water, in PySCF, 2 runs (3 to 10 atoms): 5 to 87 s each on 4 vCPUs (AMD EPYC).", "def2-TZVPD single points in PySCF, in four functionals in SMD water, and in ωB97M-V also in C-PCM and a vacuum, 12 runs (3 to 21 atoms): 11 to 1,430 s each on 4 vCPUs (AMD EPYC, Intel Xeon).", "vibrations by B3LYP-D4 in C-PCM water, in PySCF, 6 runs (14 to 27 atoms): 220 to 1,553 s each on 16 vCPUs (AMD EPYC, Intel Xeon).", "a search for forms with more bound waters by a learned potential (OrbMol-v2, with a cheap continuum), with single points by B3LYP-D4 in C-PCM water in PySCF, 2 runs (20 to 27 atoms): 53 to 83 s each on 8 vCPUs (Intel Xeon).", "a search of outer waters by a learned potential (OrbMol-v2, with a cheap continuum), 5 runs (46 to 60 atoms): 730 to 1,175 s each on 32 vCPUs (AMD EPYC).", "relaxation with outer waters by B3LYP-D4 in C-PCM water, in PySCF, 5 runs (46 to 53 atoms): 357 to 1,752 s each on 16 vCPUs (AMD EPYC, Intel Xeon).", "a search of outer waters by a learned potential (OrbMol-v2, with a cheap continuum), with a closed-shell stand-in for the centre, 2 runs (53 to 60 atoms): 876 to 1,507 s each on 32 vCPUs (AMD EPYC, Intel Xeon).", "vibrations with outer waters by B3LYP-D4 in C-PCM water, in PySCF, 8 runs (46 to 60 atoms): 1,447 to 5,023 s each on 32 vCPUs (AMD EPYC).", "def2-TZVPD single points in PySCF, in three functionals in SMD water, 2 runs (53 to 60 atoms): 928 to 1,363 s each on 32 vCPUs (AMD EPYC, Intel Xeon).", "def2-TZVPD single points in PySCF, in three functionals in SMD water, 3 runs (46 atoms): 569 to 579 s each on 16 vCPUs (AMD EPYC).", "a search by a learned potential (OrbMol-v2, with a cheap continuum), with single points by B3LYP-D4 in C-PCM water in PySCF, 2 runs (30 atoms): 490 to 581 s each on 16 vCPUs (AMD EPYC, Intel Xeon).", "relaxation of the likeliest forms by B3LYP-D4 in C-PCM water, in PySCF, 2 runs (27 atoms): 224 to 1,036 s each on 16 vCPUs (AMD EPYC, Intel Xeon).", "a search by a learned potential (OrbMol-v2, with a cheap continuum), with single points and forces by B3LYP-D4 in C-PCM water in PySCF, 2 runs (30 atoms): 791 to 1,095 s each on 16 vCPUs (Intel Xeon).", "def2-TZVPD single points in PySCF, in four functionals in SMD water, and in ωB97M-V also in C-PCM and a vacuum, 6 runs (24 to 27 atoms): 667 to 1,031 s each on 8 vCPUs (AMD EPYC, Intel Xeon).", "relaxation with outer waters by B3LYP-D4 in C-PCM water, in PySCF, 2 runs (60 atoms): 948 to 1,135 s each on 32 vCPUs (AMD EPYC)."]}